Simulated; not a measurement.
{"formula": "BaZnMnTe3", "space_group": "Cmcm", "property": "lattice thermal conductivity", "of": {"temperature_K": 600}, "method": {"name": "the phonons' Boltzmann equation with three-phonon, four-phonon and isotope scattering but none by spins, and wave-like tunnelling between branches, on forces from r²SCAN+rVV10", "program": "The DFT code, phono3py 4.13 and FourPhonon 1.3, with our own scripts for the force constants", "known_error": "In our tests near 300 K, some in PBEsol, crystals that were too anharmonic for this method or had imaginary modes came out at 0.3 to 4 times the measured value."}, "notes": ["The crystal is taken as perfectly ordered, and any mixing of its elements on one kind of site, as in a solid solution, would usually lower the conductivity, and greatly if their masses differ widely.", "The forces are those of the antiferromagnetic state that was calculated, at 0 K. Heat that the spins carry is left out, and so is their scattering of phonons. That scattering would lower the lattice's part, above all where the spins are disordered. In our test at 300 K, MnF₂, MnO and MnTe, and NiO and Fe₂O₃ with a U, came out at 0.7 to 1.4 times their measured conductivities, but Cr₂O₃ at 3.4 times.", "An element's sites are numbered in the order in which the structure lists them.", "Wavevectors q are in the reciprocal axes of the conventional cell. After ≡ comes the shortest equivalent one.", "The values leave out spin–orbit coupling.", "The remaining notes are on the crystal's structure and ground state.", "Without a U, the gap in r²SCAN+rVV10 of a compound with moments on an open d shell can be several times too narrow.", "r²SCAN+rVV10 can choose the wrong magnetic order, or give one to a crystal that really has none."], "caution": "Some of these results are doubtful; see the notes after them.", "values": {"conductivity_W_per_m_K": null}, "structure": {"cell": {"a": 4.37, "b": 14.768, "c": 11.13}, "sites": [["Ba", "4c", 0, 0.244, 0.25], ["Zn", "4c", 0, 0.534, 0.25], ["Mn", "4a", 0, 0, 0], ["Te", "4c", 0, 0.9295, 0.25], ["Te", "8f", 0, 0.3691, 0.5526]], "relaxed_in": "r²SCAN+rVV10", "starting_structure": "a calculated one from the Open Quantum Materials Database"}, "ground_state": {"method": "r²SCAN+rVV10", "program": "dft", "energy_above_hull_meV_per_atom": 61, "magnetic_order": "antiferromagnetic"}, "notes_on_the_results": {"notes": ["The conductivity isn't settled, since in displacements as large as thermal motion's at 600 K the cubic forces are 35.9% of the harmonic ones, and we trust force constants of the lattice at rest only up to 30%. The fitted force constants give no imaginary phonon.", "Its phonons' widths are on average 12.1% of their frequencies, where we trust this perturbation theory only up to 8%. Without four-phonon scattering, whose calculated rates are unsure once they are so high, the mean width would be 7.3%. The solution itself came to 0.49 W/(m K), as a mean over directions. That and the figures below may be far off, and count as no values. In our tests, crystals that were too anharmonic mostly came out at 0.4 to 0.9 times their measured conductivities, but CuI at 4 times. The force constants were fitted to the forces in 118 randomly displaced supercells, with Born charges found by perturbation theory with PBEsol+U, on the crystal as relaxed in that, with a U of 3.9 eV on Mn.", "By direction, the solution came to 0.71 W/(m K) along a, 0.43 along b and 0.34 along c.", "The heat capacity is 1.38 MJ/(m³ K). In displacements as large as classical thermal motion's, the cubic forces are 36% of the harmonic ones. The strongest bonds set that figure, which says little of a loosely held atom. Over all the modes, most of which carry little heat, the phonons' widths are on average 12.1% of their frequencies, and would be 7.3% without four-phonon scattering. Four-phonon collisions make 21% of the scattering of those that carry the heat.", "Half of the heat is carried by phonons below 38 cm⁻¹, and nine tenths below 87, in a spectrum that reaches 198. Half is carried by free paths of over 2.9 nm, in modes that hold 2.0% of the heat capacity. Half is carried by phonons that are faster than 1.5 km/s, and half by those that live longer than 2.1 ps. These medians follow whichever modes still carry the heat, so more scattering can raise them. Those figures are of the mean over directions. In the worst one, half of the heat is carried by modes that hold 0.92% of the heat capacity, and the carriers' velocities have a median component that way of 0.90 km/s, and their lifetimes a median of 2.2 ps. In the best, those are 2.0%, 1.2 km/s and 1.6 ps.", "By frequency, in steps of 20 cm⁻¹ from zero, the shares of the heat are 27, 26, 20, 12, 9 and 2%, with 4% above 120. By branch, counted from the lowest at each wavevector, the first 6 carry 14, 17, 22, 6, 6 and 3%, and the other 30 together 31%.", "These are the 8 modes with the largest shares of the heat on this mesh of 750 wavevectors, each with its number of equivalent wavevectors, its frequency, speed and lifetime, and their joint share: branch 3 at q = (0, 1/5, 0), ×2, 14 cm⁻¹, 3.0 km/s, 52 ps, 6.8%; branch 3 at q = (1/15, 0, 0), ×2, 18 cm⁻¹, 3.6 km/s, 16 ps, 3.6%; branch 2 at q = (1/15, 1/5, 0), ×4, 12 cm⁻¹, 1.7 km/s, 35 ps, 3.0%; branch 1 at q = (1/15, 0, 0), ×2, 10 cm⁻¹, 1.9 km/s, 22 ps, 1.3%; branch 1 at q = (1/15, 1/5, 1/5), ×8, 15 cm⁻¹, 1.6 km/s, 8.5 ps, 1.2%; branch 1 at q = (0, 1/5, 1/5), ×4, 12 cm⁻¹, 1.7 km/s, 12 ps, 1.2%; branch 3 at q = (1/15, 1/5, 0), ×4, 24 cm⁻¹, 3.5 km/s, 3.3 ps, 1.1%; branch 2 at q = (0, 0, 1/5), ×2, 11 cm⁻¹, 1.9 km/s, 15 ps, 1.1%. The modes nearest Γ also stand for the longer waves that the mesh misses, so their shares, and those of the lowest frequencies, depend on the mesh. The four-phonon rates are sampled at random, so the lifetime and share of a mode that is scattered mostly that way can be far off.", "It would be 20% higher without four-phonon scattering, the same with one isotope of each element, and the same by relaxation times, which treat every collision as resisting the flow. Tunnelling between modes gives 35% of it, or 0.17 W/(m K), which is left out of the shares of the heat above. Our own correction for the longest sound waves, which phono3py's mesh samples poorly, gives 7% of the conductivity. In grains of 100 nm, whose walls scatter every phonon, it is 0.45 W/(m K), or 92% as much. That includes 0.17 W/(m K) of tunnelling, which was calculated again with the walls' scattering added to the modes' widths. Of the heat in those grains, tunnelling aside, half is carried below 42 cm⁻¹ and nine tenths below 89, and the lowest three branches carry 48%. With tunnelling, the conductivity within such a grain is 0.67 W/(m K) along a, 0.37 along b and 0.33 along c. Tunnelling isn't calculated again for the mean values without four-phonon scattering and with one isotope of each element, but is held at 0.17 W/(m K).", "By the fitted force constants, the lowest optical mode at Γ is 36 cm⁻¹, with 55% of its kinetic energy on Te (45% on Te2 and 11% on Te1), 26% on Ba and 15% on Mn; and the lowest mode of the waves that double the cell, at the zone-boundary point q = (1, 0, 0) ≡ (0, 1, 0), is 15 cm⁻¹, moving the atoms mostly along c, with 59% of its kinetic energy on Te (37% on Te2 and 21% on Te1), 27% on Ba and 11% on Mn. Under 40 cm⁻¹ the fit can be off by tens of cm⁻¹, and can hide a weak instability. A mode can be low because its atoms are heavy, so these shares needn't show which atom is held most loosely.", "At 600 K its phonons are strongly damped. Heat then also shifts their frequencies, which is left out, and can change the value by a third or more.", "A separate calculation of its harmonic spectrum, by frozen waves, found no imaginary mode at its own wavevectors."]}, "run_times": {"this_property": ["Drawing of randomly displaced supercells: 1 s on 4 vCPUs (Intel Xeon).", "r²SCAN+rVV10 single point, 122 runs (spin-polarised): from 13 s (36 atoms, 2×2×2 k-mesh) to 2.2 min (60 atoms, 2×2×2 k-mesh) on 16 vCPUs, summing to 70 min.", "PBEsol+U single point (12 atoms, 24 k-points, spin-polarised): 32 s on 4 vCPUs (Intel Xeon).", "PBEsol+U single point (12 atoms, 120 k-points, spin-polarised): 12 s on 16 vCPUs (AMD EPYC).", "PBEsol+U relaxation (12 atoms, 81 k-points, spin-polarised, 6 steps): 12 s on 16 vCPUs (AMD EPYC).", "PBEsol+U single point with band energies, 3 runs (12 atoms, 120 k-points, spin-polarised): from 15 s (bands at 21 k-points) to 31 s (bands at 96 k-points) on 16 vCPUs, summing to 61 s.", "PBEsol+U DFPT permittivity and Born charges with their ground state (12 atoms, 80 k-points, 320-point k-mesh for the field's response in a reduced basis, spin-polarised): 18 min on 16 vCPUs (Intel Xeon).", "phono3py and FourPhonon, phonon Boltzmann transport with three-phonon scattering and randomly sampled four-phonon processes, after a fit of force constants to given forces (12 atoms, 750 three-phonon q-points): 4.1 min on 16 vCPUs (AMD EPYC).", "Together these used 25 vCPU-hours."]}}